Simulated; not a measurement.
{"material": "amorphous Y₅₀Si₂₉Zr₂₁ oxide", "nominal_atomic_percent": {"O": 63.64, "Si": 10.55, "Y": 18.18, "Zr": 7.64}, "how_its_cells_were_made": "The learned potential PET-MAD-S 1.6 cooled 6 melts of about 99 atoms (starting temperature 3900 to 4300 K) at 85 to 96 K/ps, with its pressure corrected to DFT's, to 45% of their starting temperature, and then to 300 K in a few ps. VASP, in r²SCAN+rVV10 without spin, then relaxed each glass's atoms and volume at 0 K. Springs kept the hot anions from pairing. So fast a quench leaves more disorder than a real glass has, and the composition may really crystallise or unmix.", "cell": "Number 4 of 6. One cell's values scatter about the glass's.", "atoms_in_the_cell": {"O": 63, "Si": 11, "Y": 18, "Zr": 7}, "structure": {"method": "A learned potential's quench, last relaxed in r²SCAN+rVV10 by our DFT code.", "cubic_cell_side_angstrom": 10.972, "positions_angstrom": {"O": [[10.41, 10.61, 6.39], [2.88, 2.81, 2.66], [7.4, 1.42, 7.76], [3.54, 3.67, 9.12], [9.24, 5.21, 5.86], [1.05, 10.12, 0.42], [7.87, 10.77, 9.93], [2.93, 9.39, 9.37], [8.28, 8.43, 8.05], [1.94, 0.18, 2.79], [10.31, 2.84, 7.54], [10.78, 4.51, 2.03], [1.75, 1.49, 7.62], [9.41, 9.61, 0.61], [10.51, 10.63, 9.2], [5.64, 9.09, 8.94], [7.01, 1.1, 4.03], [8.01, 9.46, 5.3], [7.85, 8.31, 2.49], [5.86, 2.19, 9.93], [10.29, 6.46, 3.55], [5.69, 5.2, 10.46], [3.99, 7.06, 9.09], [0.02, 9.13, 3.05], [8.32, 7.24, 10.82], [8.48, 2.59, 2.56], [4.56, 4.98, 4.81], [3.39, 8.89, 1.31], [7.72, 5.19, 8.37], [4.87, 0.77, 7.87], [0.37, 1.93, 2.1], [5.86, 3.36, 7.49], [3.26, 0.99, 0.16], [3.44, 5.75, 0.69], [10.16, 5.07, 10.53], [1.44, 5.45, 9.35], [0.16, 7.57, 10.2], [1.36, 7.87, 7.28], [5.32, 4.39, 1.88], [5.65, 10.16, 5.75], [1.38, 5.1, 4.02], [9.97, 7.82, 6.03], [6.3, 6.23, 6.47], [6.16, 10.27, 1.26], [2.07, 9.87, 5.48], [7.01, 4.27, 4.7], [8.49, 3.14, 10.91], [8.03, 5.69, 2.08], [2.36, 7.41, 4.98], [4.27, 10.23, 3.48], [4.22, 2.12, 5.02], [5.33, 1.71, 1.67], [3.83, 8.71, 6.99], [1.26, 2.01, 4.63], [5.83, 7.02, 1.37], [10.22, 6.35, 8.12], [6.39, 6.77, 3.95], [9.73, 1.02, 0.4], [9.24, 2.33, 5.06], [9.42, 0.19, 3.48], [1.68, 4.4, 6.7], [0.91, 2.59, 10.23], [1.19, 6.9, 1.83]], "Si": [[1.7, 1.78, 3.05], [8.56, 1.53, 3.8], [5.9, 1.93, 8.3], [10.95, 6.07, 9.55], [7.06, 6.91, 2.48], [0.6, 5.73, 2.79], [2.41, 8.46, 6.22], [6.02, 5.56, 5.01], [4.13, 8.6, 8.6], [9.43, 10.73, 10.38], [5.0, 5.64, 0.93]], "Y": [[6.48, 9.9, 3.81], [3.87, 0.25, 5.94], [5.1, 5.19, 8.37], [9.05, 4.52, 3.71], [2.32, 8.88, 3.27], [0.47, 6.13, 5.9], [4.03, 2.99, 0.33], [9.86, 7.6, 1.36], [8.2, 3.36, 6.94], [6.98, 10.21, 7.37], [10.5, 8.73, 8.09], [2.41, 7.52, 10.84], [2.81, 3.77, 4.95], [7.9, 5.16, 10.57], [1.81, 0.3, 9.72], [7.2, 1.46, 0.53], [6.97, 8.85, 10.76], [5.55, 2.84, 3.54]], "Zr": [[0.14, 1.54, 6.37], [4.21, 10.75, 1.53], [8.33, 6.65, 7.08], [10.94, 10.82, 1.83], [10.4, 3.1, 0.54], [9.86, 9.44, 4.84], [1.68, 3.55, 8.54]]}}, "density": {"method": "The volume that VASP's r²SCAN+rVV10 gave after the learned potential's quench.", "known_error": "It was 4% from the measured density (root mean square) in 45 oxide glasses and dense films.", "g_per_cm3": 4.47}, "thermal_conductivity": {"method": "Calculated by the harmonic theory of Allen and Feldman, in r²SCAN+rVV10 without spin, by our plane-wave PAW DFT code. That relaxed the cell's atoms again at its volume, to 0.003 eV/Å, and found its force constants by perturbation theory, at 500 eV and Γ. They were interpolated to 4×4×4 wavevectors, with the long-ranged forces of the Born charges. A mode's diffusivity sums its couplings to the others by the heat flux, and we gave that sum's delta function a Gaussian's standard deviation of 1.1 meV, which is four spacings of the lower half of the modes. The modes have Bose–Einstein statistics, and the structure is frozen at every temperature. Anharmonicity, the long free paths of sound waves, any electrons' heat and a film's interfaces are left out.", "known_error": "It usually reads low, and it failed its check on films. For about 55 bulk oxide glasses at room temperature, it gave a median 0.8 of the measured value, and 0.65 to 1.1 for eight in ten. About a quarter of those were measured as diffusivities, which we multiplied by our own heat capacities. For 19 oxide and nitride films the median was 0.8 too, but that range was 0.5 to 1.6, and it predicted the changes between one laboratory's films no better than assuming none. In–Zn and In–Ga–Zn oxides read 0.45 to 0.75, and no oxide of Hf or Zr could be checked. Other temperatures are nearly unchecked, and the cold values can be much lower still, as Si₃N₄'s was at 100 K.", "at_300_k_w_per_m_k": 0.811, "along_x_y_and_z_at_300_k_w_per_m_k": [0.817, 0.794, 0.821], "by_temperature_w_per_m_k": {"100 K": 0.449, "150 K": 0.597, "200 K": 0.695, "250 K": 0.763, "300 K": 0.811, "400 K": 0.872, "500 K": 0.907, "600 K": 0.928}}, "dielectric_response": {"method": "Perturbation theory in r²SCAN+rVV10 by our DFT code, on a shifted 2×2×2 mesh, with the ions' part from the harmonic modes at Γ. One soft mode can dominate that part in a cell.", "known_error": "These weren't themselves checked against measurements. In 356 oxide cells both constants were a median 2% above those of a method in VASP, whose static constant erred by about 25% against measured oxides. That one was 1.6 to 1.8 times too high for five of nine films with much La or Zr, and only 0.4 to 0.6 of the four highest measured constants, those of Nb₂O₅, SrTa₂O₆, LaLuO₃ and a bismuth borate.", "electronic_dielectric_constant": 3.51, "static_dielectric_constant": 16.2, "mean_born_charges_e": {"O": -2.15, "Si": 3.18, "Y": 3.78, "Zr": 4.68}}, "run_times": ["r²SCAN+rVV10 relaxation, perturbation theory with a field and Allen–Feldman sums in our DFT code (99 atoms): 522 s on 16 vCPUs (AMD EPYC)."]}